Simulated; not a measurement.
{"step": "PF* → F* + P*", "face": "CoSi₂(110)", "about": "Part of a network of reactions for the thermal atomic layer deposition of CoSi2 on itself. The slab was cut from the crystal at rev-vdW-DF2's lattice (a = 5.349 Å), and is 7.6 Å thick, with its lowest 60% of atoms held and Co and Si outermost. In rev-vdW-DF2 its surface energy is 16% above that of the lowest face that was tried, (111), at chemical potentials midway between those of the film's equilibria with its two neighbouring solids. In rev-vdW-DF2's tests of this slab with Cl, CO and an adatom, a finer k-mesh than the energies' moved an energy of adsorption by up to 0.03 eV (1.8%), a wider cell (where the site was the same) by 0.02 eV (1.3%), and more held layers by 0.03 eV (1.8%), where the percentages are of those energies' mean size.", "method": "Plane-wave PAW DFT in our DFT code. rev-vdW-DF2 made the structures and vibrations, from starts that learned potentials proposed, and r²SCAN+rVV10, optB88-vdW and RPBE are single points on those structures. optB88-vdW is close kin to rev-vdW-DF2, so their agreement shows little, and RPBE has no dispersion, so it binds large fragments too weakly. A star marks what is adsorbed. Each fragment is alone in its cell on a clean face, where a film that grows is crowded and rough. Energies are electronic, with no zero-point energy unless they say so. The slab is Co30Si60, with its lowest 54 atoms held, in a cell of 1.21 nm² by 25 Å, with a dipole correction. Its k-mesh is 2×2 shifted for structures and 3×3 shifted for energies, which are extrapolated from a Gaussian smearing of 0.2 eV. Each energy had a search for lower electronic states. rev-vdW-DF2's also tested for a magnet, and the other methods have spin only where it found one. Wavenumbers are with the slab held still, so by the reduced mass the stretch of a bond to one of its atoms is too low, by up to about half where that atom is much the lighter. Reactants and products are each at their lowest found, and apart, from runs that aren't among those timed here. Atoms count as bonded within 1.22 times the sum of their covalent radii plus 0.1 Å, and hollows of different stacking aren't told apart.", "search": "The learned potential PET-MAD began 18 scans and 40 guesses with the bonds half made, and refined the lowest, which it also tried at 24 other places. Another learned potential climbed from 32 copies of the lowest tops. DFT tried 2 of the lowest paths, and a lower one may exist. Moves between sites and conformers are taken to be faster than the step. One calculator jumped between all these structures, which is the likely cause of any warning on its trajectory's energy.", "known_errors": ["Against 15 barriers of small molecules on Ru, Rh, Ir and NiAl, derived from measurements (three are those of functionals that match molecular beams, one of them RPBE), the mean absolute error was 0.41 eV (46% of the mean size) in rev-vdW-DF2, 0.50 (55%) in r²SCAN+rVV10, 0.35 (39%) in optB88-vdW and 0.16 (18%) in RPBE. On average rev-vdW-DF2 put the 7 from the gas 0.56 eV (77%) too low, the 5 splittings on the surface 0.29 eV (31%) too low and the 3 recombinations 0.28 eV (22%) too high. In rev-vdW-DF2, 29 differences between them of over 0.2 eV (0.87 on average) were 58% off, and 86% had the right sign. So rev-vdW-DF2 missed our pass mark (0.2 eV and 25%, with differences under 50% off and 85% right in sign). RPBE met it. Trends between faces are barely tested. No measured case had a halogen, a precursor or a large ligand, or was on Mo or a silicide.", "A random 162 steps were searched again on PET-MAD alone, about three times as hard and from another seed. In rev-vdW-DF2 its top was over 0.1 eV lower (about 14% of a typical barrier) in 24, and that much higher in 11. Only 10 of the lower ones were converged saddles that lead to the products, and those were at most 0.5 eV lower.", "As a test of the program alone, VASP made r²SCAN+rVV10 single points on the same structures for 1099 steps of smaller fragments without spin. Its barriers differed from our DFT code's by a mean 0.004 eV (0.6% of their mean size), and by at most 0.03."], "outcome": "The top is a saddle that was converged on DFT's forces, with a negative curvature along its mode. DFT relaxations from its two sides gave the structures before and after it. Those could stop at 0.05 eV/Å, so either may be a shelf and no true minimum.", "top_above_the_reactants_eV": {"rev-vdW-DF2": 0.35, "r²SCAN+rVV10": 0.42, "optB88-vdW": 0.3, "RPBE": 0.47, "range": "0.17 eV, 44% of their mean size (0.12 eV without RPBE)"}, "reaction_energy_eV": {"rev-vdW-DF2": -1.24, "r²SCAN+rVV10": -1.45, "optB88-vdW": -1.29, "RPBE": -1.27, "range": "0.21 eV, 16% of their mean size (0.21 eV without RPBE)", "signs": "agree"}, "rates": {"about": "By transition-state theory, at kT/h over the highest in free energy of the top and the two sides, with no tunnelling, diffusion or count of equivalent paths. Where two fragments meet, a constant is per site, and is to be multiplied by both coverages. The adsorbate's atoms vibrate harmonically on a rigid slab, with imaginary modes and those under 50 cm⁻¹ raised to that, which understates the entropy of what is loosely bound.", "°C": [200, 300, 400], "forward": {"rev-vdW-DF2_zero_point_change_to_the_top_eV": -0.02, "rev-vdW-DF2_prefactor_over_the_top_at_300_°C_per_s": "1.8e+12", "log10_rate_constant_per_s": {"rev-vdW-DF2": [8.7, 9.4, 9.8], "r²SCAN+rVV10": [8.0, 8.8, 9.3], "optB88-vdW": [9.2, 9.8, 10.1], "RPBE": [7.5, 8.3, 8.9], "range": [1.7, 1.5, 1.2], "range_without_RPBE": [1.2, 1.0, 0.8]}}, "backward": {"rev-vdW-DF2_zero_point_change_to_the_top_eV": -0.02, "rev-vdW-DF2_prefactor_over_the_top_at_300_°C_per_s": "4.9e+12", "log10_rate_constant_per_s": {"rev-vdW-DF2": [-4.0, -1.0, 1.0], "r²SCAN+rVV10": [-6.9, -3.5, -1.1], "optB88-vdW": [-4.1, -1.2, 0.9], "RPBE": [-5.6, -2.4, -0.1], "range": [2.9, 2.5, 2.1], "range_without_RPBE": [2.9, 2.5, 2.1]}}}, "in_rev-vdW-DF2": {"apart": {"PF*": "P to 1 Co and 2 Si", "F*": "F to 1 Si", "P*": "P to 2 Co and 2 Si"}, "along_the_path": {"before": {"eV_against_the_top_on_the_structures_mesh": -0.3, "parting_F1–P2_Å": 1.66, "bonded": "P to 1 Co and 1 Si"}, "top": {"eV_against_the_top_on_the_structures_mesh": 0.0, "parting_F1–P2_Å": 1.88, "bonded": "F to 1 Si; P to 1 Co and 1 Si"}, "after": {"eV_against_the_top_on_the_structures_mesh": -0.76, "parting_F1–P2_Å": 3.05, "bonded": "F to 1 Si; P to 1 Co and 1 Si"}}, "at_the_top": {"bonds_to_the_slab_Å": {"F1–Si(s)": [2.11], "P2–Co(s)": [2.13], "P2–Si(s)": [2.32]}, "own_bonds_Å": {"F1–P2": 1.88}, "bader_charge_e": -0.69, "bader_charges_e": {"F1": -0.78, "P2": 0.09}, "work_function_eV": {"clean": 5.09, "with_it": 5.15}, "d_band_centre_of_the_bonded_atoms_when_clean_eV": -1.17, "largest_move_of_a_slab_atom_Å": 0.21, "wavenumbers_cm-1": "161i 115 156 226 343 350", "structure_Å": "F1 0.00 0.00 1.64; P2 0.64 1.77 1.76; Si(s) 1.18 -0.48 -0.04; Co(s) 1.85 1.71 0.01; Si(s) -0.22 3.09 0.05"}}, "run_times": ["a search for a fragment's poses with the learned potential PET-MAD (92 atoms): 255 s on 16 vCPUs (Intel Xeon).", "a search for a step's saddles with the learned potential PET-MAD (92 atoms): 1,397 s on 16 vCPUs (Intel Xeon).", "rev-vdW-DF2 search for a saddle and its ends in our DFT code, with the learned potential PET-MAD choosing the steps (92 atoms): 439 s on 16 vCPUs (AMD EPYC).", "rev-vdW-DF2 relaxation of a slab in our DFT code (90 atoms): 25 s on 16 vCPUs (AMD EPYC).", "rev-vdW-DF2 single point on a slab in our DFT code, with a search for lower electronic states, 3 runs (90 to 92 atoms): 59 to 470 s each on 16 vCPUs (AMD EPYC, Intel Xeon).", "r²SCAN+rVV10 single point on a slab in our DFT code, with a search for lower electronic states, 2 runs (90 to 92 atoms): 132 to 310 s each on 16 vCPUs (AMD EPYC, Intel Xeon).", "optB88-vdW single point on a slab in our DFT code, with a search for lower electronic states, 2 runs (90 to 92 atoms): 97 to 154 s each on 16 vCPUs (Intel Xeon).", "RPBE single point on a slab in our DFT code, with a search for lower electronic states, 2 runs (90 to 92 atoms): 38 to 60 s each on 16 vCPUs (AMD EPYC, Intel Xeon).", "searches for saddles and their ends with a learned potential, and not DFT (92 atoms): 14 s on one shared H100.", "rev-vdW-DF2 force constants of an adsorbate by finite differences in our DFT code (92 atoms): 184 s on 16 vCPUs (AMD EPYC)."]}